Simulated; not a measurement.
{"formula": "SrCoTeO6", "space_group": "C2", "property": "magnetocrystalline anisotropy and orbital moments", "method": {"name": "r²SCAN with spin–orbit coupling, by second variation with a local stand-in for r²SCAN's exchange–correlation kernel in the spins' response", "program": "dft", "known_error": "Our tests hardly cover such a crystal, and so don't give its error."}, "notes": ["These values belong to the calculated collinear order, which may well not be the real one, and another order would have others.", "In the calculated order, spins are opposed in all of the Co–Co pairs at 5.02 Å and in none at 5.06 Å. The real crystal's pattern can be another.", "Orbital moments are means over a site's atoms, within atomic spheres, in second variation, and positive where parallel to the atom's spin.", "The finest k-mesh has 600 points, with 135 empty bands and a smearing of 0.05 eV.", "An element's sites are numbered as they come in the structure.", "The remaining notes are on the crystal's structure and ground state.", "The crystal's structure is within 0.1 Å of space group P312.", "In our tests on oxides, the gap in r²SCAN with a U missed measured ones by 0.5 eV on average, and was about as often too wide as too narrow.", "r²SCAN+U can choose the wrong magnetic order, or give one to a crystal that really has none.", "With a U, an order of the d orbitals can distort a crystal far more than it really does."], "caution": "Some of these results are doubtful; see the notes after them.", "structure": {"cell": {"a": 5.056, "b": 8.673, "c": 5.443, "beta": 90.57}, "sites": [["Sr", "2a", 0, 0, 0], ["Co", "2b", 0, 0.6701, 0.5], ["Te", "2b", 0, 0.3322, 0.5], ["O", "4c", 0.1192, 0.5028, 0.6969], ["O", "4c", 0.1841, 0.8059, 0.697], ["O", "4c", 0.1941, 0.1877, 0.6987]], "relaxed_in": "r²SCAN+U (U = 2.3 eV on Co)", "starting_structure": "a calculated one from the Alexandria database"}, "values": {"anisotropy_constant_MJ_per_m3": 0.29, "anisotropy_energy_meV_per_magnetic_atom": 0.22, "easy_axis": "[1 0 −0.70]", "hard_axis": "[0.82 0 1]", "direction_is_clear_of_the_known_error": null, "orbital_moments_μB": {"spins along [1 0 −0.70]": {"Co": 0.007, "O2": 0.003}, "spins along b": {"Co": 0.038, "O2": 0.001}}}, "ground_state": {"method": "r²SCAN+U", "program": "dft", "energy_above_hull_meV_per_atom": 2, "magnetic_order": "antiferromagnetic", "kind_of_order_is_decided_in_this_method": false}, "notes_on_the_results": {"notes": ["These values may be far off, even in sign, since it is an insulator whose Co has 3 of one spin's d orbitals, and 2 of the other's, over 80% full.", "Spin–orbit coupling is added to the collinear state by second variation. In r²SCAN the spin moments within atomic spheres are Co ±0.79, O2 ±0.07 μB. This calculation leaves out the U, so its moments and gap differ from the ground state's. Without spin–orbit coupling, and on a rough k-mesh, the gap is about 0.8 eV.", "The easiest direction comes out as [1 0 −0.70]. Spins along b cost 0.217 meV per magnetic atom more, and along [0.82 0 1], the hardest, 0.262. The barrier between the first two is K = 0.291 MJ/m³. In our tests on insulators semilocal functionals have missed by as much as this K, so which direction is easiest is in some doubt.", "In meV per magnetic atom, the energy along b less that along [1 0 −0.70] is made of +0.218 from spin–orbit coupling in second variation and −0.001 from the dipolar fields of every atom's moment, an anion's too (without a sample's shape). Half the change in each element's spin–orbit energy is Sr −0.001, Co +0.211, Te −0.001, O −0.006. That splits what two elements cause together equally between them, and would add up to the first part if second order were exact.", "The DFT code's own check of how the spins respond is poor here, so second variation may be far off a self-consistent result.", "The anisotropy is for 0 K, and includes the dipolar energy. We haven't tested the orbital moments against measurements. The anisotropy belongs to the distorted crystal, and can be quite different in space group P312, with which the relaxation began.", "The remaining notes are on the crystal's structure and ground state.", "The crystal's relaxation began in space group P312 with 9 atoms in the primitive cell, and didn't keep that symmetry.", "The magnetic order is undecided, since the lowest states are too close to rank with confidence.", "The gap depends on the order: in r²SCAN+U and on the same k-points, another state, with a net moment of 1.0 μB per formula unit, has a gap that is 0.08 eV narrower."]}, "run_times": {"this_property": ["r²SCAN single point with force-theorem magnetic anisotropy, 3 runs (18 atoms, spin-polarised): from 49 s (36 k-points) to 4.0 min (75 k-points, 600-point k-mesh for the non-self-consistent bands) on 16 vCPUs (AMD EPYC), summing to 6.0 min.", "pymatgen, Ewald sums of magnetic dipoles: 1 s on 4 vCPUs (AMD EPYC).", "Together these used 97 vCPU-minutes."]}}